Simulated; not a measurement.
{"formula": "Ba3Sr5Cu6Co2O24", "space_group": "Cm", "property": "magnetic ground state among collinear orders", "method": {"name": "r²SCAN", "program": "dft", "known_error": "On oxides and halides that come out as metals without a U in our tests, it told rightly whether a magnet has a net moment or is an antiferromagnet in 25 of 44, and gave moments to 32 of 38 that have no magnetic order. Its competing phases and elements may have used any of our builds. Put on one zero, their energies agreed within 0.13 meV per atom in nine of ten, but about one magnetic run in fifty ended in another state."}, "notes": ["The moments are spins alone, and a site's is that within a sphere whose radius is about 0.4 of its atom's shortest bond.", "A label such as Cu5 counts that element's sites, in the structure's order.", "Moments that are too large can reverse the polarisation's sign, as they do in iron.", "In our tests r²SCAN made most magnetic metals' net moments too large, a few by over half. A weak moment can be several times too large, and even a large one may not be real.", "Without a U, r²SCAN can turn an insulating oxide or halide with moments into a metal."], "caution": "Some of these results are doubtful; see the notes after them.", "values": {"magnetic_order": "ferrimagnetic", "kind_of_order_is_decided_in_this_method": true, "net_moment_μB_per_formula_unit": 0.94, "magnetisation_T": 0.023, "site_moments_μB": {"Cu5": 0.18, "Co2": 2.02, "Co1": -2.01, "O9": 0.08, "O19": 0.05, "O18": -0.26, "O1": 0.07, "O4": 0.22, "O6": 0.05, "O3": 0.05, "O8": 0.05, "O5": 0.07, "O2": 0.11, "O7": -0.32, "O26": 0.06, "O24": 0.11, "O16": 0.05, "O11": 0.08, "O15": 0.22, "O12": -0.12, "O21": 0.14, "O22": -0.19, "O10": 0.15, "O17": -0.21, "O20": 0.31, "O27": 0.05, "O13": 0.03}, "spin_polarisation_at_fermi_level_percent": -25, "list_of_orders": [{"order": "the ground state's order (spins opposed in none of the Co–Co pairs at 3.84 Å, all at 3.90 Å and all at 7.75 Å)", "energy_meV_per_magnetic_atom": -17.7}, {"order": "parallel spins", "energy_meV_per_magnetic_atom": 0}, {"order": "spins opposed in half of the Co–Co pairs at 3.84 Å, half at 3.90 Å and 1/4 at 7.75 Å", "energy_meV_per_magnetic_atom": 24}, {"order": "spins opposed in none of the Co–Co pairs at 3.84 Å, none at 3.90 Å and half at 7.75 Å", "energy_meV_per_magnetic_atom": 25}, {"order": "spins opposed in all of the Co–Co pairs at 3.84 Å, all at 3.90 Å and none at 7.75 Å", "energy_meV_per_magnetic_atom": 56}]}, "structure": {"cell": {"a": 15.457, "b": 15.516, "c": 11.003, "beta": 134.5}, "sites": [["Ba", "2a", 0, 0, 0], ["Ba", "2a", 0.4952, 0, 0.9856], ["Ba", "4b", 0.2448, 0.2519, 0.9911], ["Ba", "4b", 0.4956, 0.2512, 0.9916], ["Sr", "2a", 0.2399, 0, 0.9931], ["Sr", "2a", 0.2466, 0, 0.4816], ["Sr", "2a", 0.4851, 0, 0.4831], ["Sr", "2a", 0.748, 0, 0.4839], ["Sr", "2a", 0.7524, 0, 0.0043], ["Sr", "2a", 0.9843, 0, 0.4821], ["Sr", "4b", 0.2462, 0.2508, 0.4844], ["Sr", "4b", 0.486, 0.2502, 0.4823], ["Cu", "4b", 0.2443, 0.3754, 0.2407], ["Cu", "4b", 0.2461, 0.1254, 0.2411], ["Cu", "4b", 0.4935, 0.1244, 0.7375], ["Cu", "4b", 0.4946, 0.3754, 0.7377], ["Cu", "4b", 0.4977, 0.1222, 0.2472], ["Cu", "4b", 0.4988, 0.3749, 0.2491], ["Co", "4b", 0.2337, 0.3786, 0.7187], ["Co", "4b", 0.2353, 0.1176, 0.724], ["O", "2a", 0.005, 0, 0.2636], ["O", "2a", 0.2255, 0, 0.7034], ["O", "2a", 0.2506, 0, 0.2465], ["O", "2a", 0.48, 0, 0.2208], ["O", "2a", 0.4815, 0, 0.7234], ["O", "2a", 0.7487, 0, 0.2446], ["O", "2a", 0.7511, 0, 0.7503], ["O", "2a", 0.9999, 0, 0.7337], ["O", "4b", 0.0004, 0.2579, 0.2529], ["O", "4b", 0.1124, 0.1301, 0.7174], ["O", "4b", 0.1186, 0.3777, 0.244], ["O", "4b", 0.1197, 0.3874, 0.4937], ["O", "4b", 0.1207, 0.378, 0.9868], ["O", "4b", 0.1218, 0.1232, 0.988], ["O", "4b", 0.1221, 0.1335, 0.4963], ["O", "4b", 0.1302, 0.1262, 0.2578], ["O", "4b", 0.1308, 0.3877, 0.7466], ["O", "4b", 0.2382, 0.2669, 0.7305], ["O", "4b", 0.2494, 0.2505, 0.2492], ["O", "4b", 0.3437, 0.1211, 0.9451], ["O", "4b", 0.3533, 0.1303, 0.721], ["O", "4b", 0.3619, 0.3819, 0.7372], ["O", "4b", 0.3649, 0.3759, 0.4895], ["O", "4b", 0.37, 0.1208, 0.2368], ["O", "4b", 0.3759, 0.1254, 0.491], ["O", "4b", 0.3757, 0.3758, 0.2548], ["O", "4b", 0.3805, 0.3784, 0.0169], ["O", "4b", 0.4889, 0.249, 0.7276]], "relaxed_in": "r²SCAN", "starting_structure": "a calculated one from the Materials Project"}, "ground_state": {"method": "r²SCAN", "program": "dft", "energy_above_hull_meV_per_atom": 142}, "notes_on_the_results": {"notes": ["By their coarse meshes of k-points, the list's energies can be several meV off.", "The polarisation is averaged over about 0.1 eV, and is negative since it favours the minority spin.", "The crystal's relaxation began in space group Pm with 40 atoms in the primitive cell, and didn't keep that symmetry.", "Spins are parallel out to 3.77 Å, and opposed in all of the Co1–Co2 pairs at 4.05 Å. The pairs that O bridges at over 140° are Co–O–Co at 3.65 Å (170°) and 3.77 Å (165°), all parallel; Co–O–Cu at 3.70 Å (171°) and 4.11 Å (177°), half opposed; and Cu–O–Cu at 3.79 Å (167°), all parallel.", "This is the lowest state found from 17 collinear starts. The list's distances and energies, per Co, are from rougher runs with fewer k-points, on the structure relaxed from parallel spins. With the two compared states relaxed and with the full k-points, this state lies 59 meV per Co below parallel spins. The list leaves out further states, from +42 up.", "This order ends lower than in the list, after a relaxation that strains the crystal by up to 1.4% and shifts atoms by up to 0.32 Å."]}}